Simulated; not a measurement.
{"material": "amorphous SiO₂/largely crystalline HfO₂ with an oxide layer of 50% Pb and 50% Sr", "family": "dipole layers between amorphous silica and largely crystalline hafnia", "design": {"dopant": "Sr", "codopant": "Pb", "share": 50}, "added_cations_1e14_per_cm2": {"Pb": 3.63, "Sr": 3.63}, "method": "Learned potentials made this structure. NEP89 quenched the two films, and PET-MAD relaxed them, and then, with every mass set to 25 u, melted the middle of the stack at 5000 K, held it at 3200 K for 4.5 ps, cooled it to 1400 K in 9 ps and then to 100 K, and relaxed it. r²SCAN at 500 eV (PAW, Γ point, dipole correction) then relaxed it for up to 12 steps, towards 0.12 eV/Å. Atoms tagged 0 stayed where the potentials put them, and those tagged 2 moved as one body. The undoped stacks' and crystalline oxides' values were calculated beforehand in the DFT code, with the same PAW files. A threshold shift is the vacuum step of a blank, which is the same stack with a layer of HfO₂, less this stack's.", "check_against_measurements": "This method missed its check: for six elements, differences between mean shifts were 0.32 V off, where 0.25 was allowed and predicting no change gives 0.44. That supports a large change's direction, and not its size. The other quantities are unchecked. No measured shift was compared for Pb. Measured with Sr alone, in other stacks: the most negative of five caps of unknown dose (Kirsch et al., Applied Physics Letters, 2008), whose shifts were 0.25 to 0.6 V in size (Sivasubramani et al., VLSI Symposium 2007).", "limits": "There is no silicon channel, gate metal or fixed charge, and the layer was put at the interface by hand. The potentials have no explicit long-range electrostatics. PET-MAD's energies favour large dipoles more than r²SCAN's do, so it probably exaggerates differences between layers. The slab's free faces can set its gap. The melt's height is fixed by an assumed volume for each oxide, which the added thickness mostly repeats.", "note": "This is one small glass. Its step scatters from glass to glass by 0.6 to 1.2 V, depending on the layer, so only the mean of many is a prediction. A state's shares are as the DFT code divides it among the atoms, and another division would give other shares.", "zero_of_the_shifts": "The blank only adds HfO₂ to HfO₂, which should shift nothing, yet its vacuum step lies 0.26 ± 0.05 V from that of the stack with no layer, for an unknown cause. So the zero of these shifts is unsure by about that much, and those from the blank were mostly more negative than the measured ones.", "threshold_shift_of_all_cells_V": {"mean": -1.064, "standard_error": 0.081, "cells": 126, "mean_from_the_stack_with_no_layer": -0.791}, "r2SCAN": {"vacuum_step_hafnia_less_silica_eV": -0.185, "slab_gap_eV": 3.605, "highest_filled_state_shares": {"O": 0.95, "Si": 0.0, "Hf": 0.05, "Sr": 0.0, "Pb": 0.0}, "lowest_empty_state_shares": {"O": 0.4, "Si": 0.02, "Hf": 0.03, "Sr": 0.12, "Pb": 0.44}, "threshold_shift_V": -1.71, "largest_force_left_eV_per_angstrom": 0.716, "dopants": {"Pb": {"effective_coordination_number": 3.23, "oxygen_bond_angstrom": 2.304, "share_of_its_oxygens_on_Si": 0.45, "share_of_its_oxygens_on_Hf": 0.73}, "Sr": {"effective_coordination_number": 4.52, "oxygen_bond_angstrom": 2.481, "share_of_its_oxygens_on_Si": 0.75, "share_of_its_oxygens_on_Hf": 0.25}}, "Si_O_Si_bridges": 43, "oxygens_on_one_Si": 10, "O_O_bonds": 0}, "structure_from_the_learned_potentials": {"cell_angstrom": [10.5, 10.5, 29.0], "elements": "O O O O Si Si O Si Si Si Si O O Si O O O O Si O O O Si O O O Si Si O Si Si Si Si O O O O Si O O O Si O Si O O O O Si O O O O O O Si Si O Si O O O O O Si O O O O Si O O Hf O O O O O O O O O O O O O O Hf O Hf O Hf O O Hf O O O O O Hf Hf O Hf O O O O O Hf O Hf Hf Hf O Hf O Hf O Hf O O O O O O Hf Hf Hf O Hf O O O Hf Hf Hf O O O O Hf Hf O Sr O O O Sr O Pb O Sr Pb Pb Pb O O O Sr", "tags": "1110011010111111010010010010010001010111011110111000001101001110101001011121111211222112221122121211212122222221122212121212111222121121211211121111111111111111", "positions_angstrom": [[1.949, 2.761, 9.426], [0.138, 9.788, 11.996], [2.354, 4.188, 13.661], [1.158, 9.436, 7.097], [10.282, 9.322, 7.904], [7.759, 6.388, 11.561], [4.996, 10.216, 10.446], [3.871, 9.848, 6.412], [8.765, 4.015, 13.236], [7.702, 5.45, 6.363], [3.909, 0.19, 9.328], [10.367, 4.22, 13.037], [1.509, 4.768, 11.07], [6.195, 8.592, 13.173], [4.141, 1.013, 12.724], [8.396, 2.585, 12.574], [6.388, 6.367, 6.164], [0.074, 1.295, 10.182], [8.786, 3.986, 8.756], [4.925, 8.612, 6.242], [10.282, 4.461, 9.12], [4.45, 1.598, 8.733], [5.206, 7.167, 6.925], [8.361, 0.541, 10.84], [5.641, 7.363, 8.49], [8.546, 9.056, 5.324], [3.826, 7.134, 12.301], [4.771, 2.083, 7.22], [7.656, 3.997, 5.629], [1.313, 4.232, 9.526], [1.164, 9.407, 5.486], [3.706, 4.853, 7.82], [9.131, 0.048, 5.726], [4.766, 4.941, 9.046], [3.899, 6.18, 6.884], [8.096, 3.26, 10.059], [9.299, 10.493, 7.356], [7.818, 2.058, 11.136], [6.442, 10.172, 12.816], [4.101, 6.946, 10.669], [9.624, 7.906, 7.443], [9.888, 10.438, 10.758], [4.546, 5.962, 13.114], [7.223, 4.121, 15.787], [2.304, 7.525, 12.59], [0.422, 7.996, 5.077], [2.559, 0.375, 10.254], [6.562, 5.901, 10.568], [5.289, 6.34, 9.719], [3.931, 3.467, 6.988], [6.352, 2.299, 7.088], [4.395, 0.877, 6.177], [0.125, 0.099, 5.02], [2.744, 9.601, 5.227], [7.263, 2.688, 16.569], [1.591, 1.637, 10.51], [9.46, 7.758, 5.807], [7.194, 7.753, 12.238], [7.792, 2.586, 6.434], [8.871, 6.288, 5.587], [7.817, 5.186, 12.695], [6.208, 1.888, 11.391], [9.157, 6.565, 10.902], [8.246, 1.367, 5.444], [5.383, 0.51, 11.864], [8.867, 2.793, 7.645], [1.612, 2.313, 11.996], [2.251, 5.004, 8.519], [7.91, 5.144, 7.969], [1.369, 3.882, 12.48], [3.472, 9.816, 7.999], [10.23, 9.35, 9.516], [1.935, 2.532, 18.421], [0.661, 4.519, 18.116], [1.483, 9.508, 23.977], [3.172, 9.494, 20.216], [3.15, 4.314, 18.328], [5.892, 0.78, 18.171], [8.424, 6.052, 20.285], [6.726, 6.01, 23.98], [7.474, 9.719, 16.564], [5.664, 6.015, 20.111], [1.798, 7.758, 22.16], [9.541, 9.513, 23.928], [9.537, 6.017, 23.935], [8.39, 0.811, 18.523], [0.466, 2.546, 19.862], [5.578, 0.76, 23.549], [4.328, 4.268, 21.967], [8.17, 6.014, 22.458], [5.689, 2.464, 20.097], [4.582, 7.797, 19.816], [4.328, 0.76, 21.962], [7.053, 4.262, 22.164], [7.113, 5.97, 18.671], [7.052, 0.762, 22.164], [3.172, 2.524, 20.266], [4.284, 6.02, 23.925], [3.221, 7.692, 18.293], [0.474, 6.029, 20.199], [5.582, 4.262, 23.552], [4.483, 0.758, 19.814], [7.052, 7.762, 22.167], [4.544, 4.232, 19.843], [1.801, 0.76, 22.16], [9.58, 0.762, 21.974], [9.54, 2.512, 23.929], [6.726, 9.512, 23.98], [1.798, 4.264, 22.155], [2.916, 9.51, 22.444], [4.285, 9.513, 23.917], [9.854, 0.748, 19.854], [1.92, 9.443, 18.329], [0.335, 0.76, 23.555], [9.579, 4.264, 21.975], [5.577, 7.761, 23.553], [8.645, 4.03, 14.865], [0.336, 4.261, 23.556], [0.482, 9.484, 19.924], [0.333, 7.759, 23.558], [8.45, 4.255, 18.422], [1.482, 6.007, 23.978], [8.457, 9.434, 20.29], [1.482, 2.514, 23.971], [5.694, 9.557, 20.038], [1.562, 2.454, 16.412], [7.186, 2.551, 18.716], [2.918, 6.012, 22.447], [8.168, 9.512, 22.456], [4.285, 2.513, 23.916], [9.843, 4.287, 19.834], [6.726, 2.512, 23.976], [8.494, 7.735, 18.238], [0.583, 0.689, 18.165], [8.17, 2.512, 22.455], [9.849, 7.767, 19.81], [2.917, 2.513, 22.442], [5.936, 4.264, 18.35], [8.472, 2.566, 20.362], [9.58, 7.759, 21.974], [3.182, 6.016, 20.341], [1.913, 6.048, 18.778], [7.186, 9.512, 18.63], [4.327, 7.76, 21.964], [0.681, 4.396, 15.646], [4.596, 8.521, 12.781], [6.346, 8.061, 14.684], [6.007, 7.738, 18.281], [4.669, 3.552, 12.922], [3.125, 0.795, 18.317], [0.247, 0.718, 16.014], [7.25, 5.651, 16.449], [2.326, 9.856, 13.454], [4.974, 6.256, 15.432], [8.433, 7.902, 15.863], [6.015, 0.756, 15.945], [1.805, 9.689, 16.223], [5.903, 4.15, 14.854], [0.716, 7.642, 18.198], [0.715, 7.456, 10.856]]}, "structure_after_r2SCAN": {"cell_angstrom": [10.5, 10.5, 29.0], "elements": "O O O O Si Si O Si Si Si Si O O Si O O O O Si O O O Si O O O Si Si O Si Si Si Si O O O O Si O O O Si O Si O O O O Si O O O O O O Si Si O Si O O O O O Si O O O O Si O O Hf O O O O O O O O O O O O O O Hf O Hf O Hf O O Hf O O O O O Hf Hf O Hf O O O O O Hf O Hf Hf Hf O Hf O Hf O Hf O O O O O O Hf Hf Hf O Hf O O O Hf Hf Hf O O O O Hf Hf O Sr O O O Sr O Pb O Sr Pb Pb Pb O O O Sr", "tags": "1110011010111111010010010010010001010111011110111000001101001110101001011121111211222112221122121211212122222221122212121212111222121121211211121111111111111111", "positions_angstrom": [[1.632, 2.679, 9.438], [-0.279, 9.281, 12.083], [2.057, 4.483, 13.76], [1.158, 9.436, 7.097], [10.282, 9.322, 7.904], [7.97, 6.301, 11.327], [4.99, 10.086, 10.4], [3.871, 9.848, 6.412], [8.859, 3.896, 12.965], [7.702, 5.45, 6.363], [3.929, 0.179, 9.318], [10.358, 3.815, 12.402], [1.616, 4.908, 10.969], [6.542, 8.484, 13.014], [4.308, 0.786, 12.795], [8.187, 2.482, 12.545], [6.388, 6.367, 6.164], [0.289, 1.184, 11.126], [8.786, 3.986, 8.756], [4.925, 8.612, 6.242], [10.271, 4.496, 9.044], [4.45, 1.598, 8.733], [5.206, 7.167, 6.925], [8.438, 0.553, 10.633], [5.641, 7.363, 8.49], [8.546, 9.056, 5.324], [4.057, 6.864, 12.371], [4.771, 2.083, 7.22], [7.656, 3.997, 5.629], [1.269, 4.249, 9.5], [1.164, 9.407, 5.486], [3.706, 4.853, 7.82], [9.131, 0.048, 5.726], [4.826, 4.904, 8.976], [3.899, 6.18, 6.884], [8.137, 3.25, 10.055], [9.299, 10.493, 7.356], [7.783, 1.993, 11.037], [6.617, 10.062, 12.614], [4.322, 6.794, 10.746], [9.624, 7.906, 7.443], [9.886, 10.313, 10.92], [4.655, 5.624, 13.19], [7.729, 4.101, 15.671], [2.556, 7.386, 12.596], [0.422, 7.996, 5.077], [2.624, 0.42, 10.27], [6.76, 5.786, 10.382], [5.418, 6.251, 9.68], [3.931, 3.467, 6.988], [6.352, 2.299, 7.088], [4.395, 0.877, 6.177], [0.125, 0.099, 5.02], [2.744, 9.601, 5.227], [8.017, 2.637, 16.352], [1.746, 1.69, 10.714], [9.46, 7.758, 5.807], [7.408, 7.7, 11.929], [7.792, 2.586, 6.434], [8.871, 6.288, 5.587], [8.03, 5.196, 12.544], [6.184, 1.758, 11.18], [9.35, 6.442, 10.628], [8.246, 1.367, 5.444], [5.477, 0.404, 11.773], [8.867, 2.793, 7.645], [2.259, 2.619, 11.968], [2.251, 5.004, 8.519], [7.91, 5.144, 7.969], [1.462, 4.035, 12.368], [3.472, 9.816, 7.999], [10.408, 9.511, 9.502], [2.939, 2.56, 18.173], [1.697, 4.474, 17.96], [2.478, 9.516, 23.71], [4.161, 9.509, 19.941], [4.193, 4.328, 18.053], [6.905, 0.759, 17.963], [9.424, 6.024, 19.99], [7.721, 6.018, 23.712], [8.345, 9.728, 16.268], [6.671, 6.031, 19.836], [2.793, 7.766, 21.893], [10.536, 9.521, 23.66], [10.532, 6.025, 23.667], [9.437, 0.81, 18.195], [1.471, 2.55, 19.632], [6.573, 0.768, 23.281], [5.323, 4.275, 21.7], [9.165, 6.021, 22.19], [6.69, 2.456, 19.85], [5.579, 7.8, 19.556], [5.323, 0.768, 21.695], [8.049, 4.27, 21.897], [8.105, 5.995, 18.396], [8.048, 0.769, 21.896], [4.171, 2.532, 19.983], [5.279, 6.028, 23.658], [4.22, 7.702, 18.024], [1.469, 6.037, 19.946], [6.577, 4.27, 23.284], [5.475, 0.759, 19.556], [8.047, 7.77, 21.899], [5.549, 4.234, 19.59], [2.796, 0.768, 21.892], [10.575, 0.77, 21.706], [10.535, 2.519, 23.661], [7.722, 9.52, 23.712], [2.794, 4.272, 21.887], [3.911, 9.517, 22.176], [5.28, 9.521, 23.65], [10.843, 0.763, 19.606], [2.898, 9.441, 18.143], [1.33, 0.768, 23.287], [10.574, 4.272, 21.707], [6.573, 7.769, 23.285], [9.012, 4.009, 14.578], [1.331, 4.268, 23.288], [1.462, 9.487, 19.679], [1.328, 7.767, 23.291], [9.526, 4.233, 18.025], [2.477, 6.014, 23.711], [9.447, 9.451, 20.007], [2.478, 2.522, 23.704], [6.694, 9.545, 19.784], [2.462, 2.534, 16.139], [8.171, 2.518, 18.464], [3.914, 6.019, 22.179], [9.163, 9.52, 22.189], [5.28, 2.52, 23.649], [10.831, 4.289, 19.58], [7.722, 2.519, 23.708], [9.475, 7.732, 17.939], [1.629, 0.732, 17.971], [9.165, 2.519, 22.187], [10.828, 7.76, 19.535], [3.912, 2.521, 22.174], [6.977, 4.247, 18.131], [9.469, 2.58, 20.073], [10.576, 7.766, 21.706], [4.19, 6.026, 20.072], [2.914, 6.052, 18.532], [8.176, 9.506, 18.366], [5.322, 7.768, 21.697], [0.715, 4.26, 15.807], [4.917, 8.199, 12.924], [6.974, 8.023, 14.507], [6.986, 7.748, 18.004], [4.256, 3.198, 13.761], [4.158, 0.811, 18.01], [1.118, 0.753, 15.885], [7.96, 5.663, 16.22], [2.897, 9.5, 13.673], [5.562, 6.289, 15.409], [9.127, 7.902, 15.451], [6.804, 0.711, 15.736], [2.654, 9.65, 16.049], [6.267, 4.094, 14.988], [1.712, 7.641, 17.969], [0.848, 7.478, 10.902]]}, "run_times": ["melt and quench of 2 cells with the learned potential PET-MAD, 64 runs (160 atoms): 3,573 to 6,079 s each on 4 vCPUs (AMD EPYC, Intel Xeon).", "r²SCAN relaxation, 128 runs (160 atoms): 104 to 586 s each on 16 vCPUs (AMD EPYC, Intel Xeon).", "HSE06 single point, 4 runs (160 atoms): 405 to 635 s each on 16 vCPUs (AMD EPYC)."]}